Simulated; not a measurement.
{"formula": "AcAl(PO4)2", "space_group": "C2/m", "property": "Bader charges", "method": {"name": "r²SCAN, with Bader's analysis of the density", "program": "our DFT code", "known_error": "In our tests on over 100 crystals, our DFT code's and VASP's mean charges of an element differed by 0.01 e in the median, and by about 0.3 e at most, in perchlorates, where our DFT code's match a calculation with all the electrons."}, "notes": ["A Bader charge is not an oxidation state: in a salt it's usually smaller, and in an alloy it also counts how the atoms share the space.", "Our own script averages the atoms' charges, and gives any maximum of the density on a bond between two like atoms of a non-metal or metalloid to those atoms.", "The values leave out spin–orbit coupling.", "The remaining notes are on the crystal's structure and ground state.", "The gap in r²SCAN is typically 20 to 30% too narrow, by our tests."], "structure": {"cell": {"a": 8.018, "b": 5.112, "c": 7.297, "beta": 94.46}, "sites": [["Al", "2a", 0, 0, 0], ["Ac", "2c", 0, 0, 0.5], ["P", "4i", 0.3656, 0, 0.2075], ["O", "4i", 0.2233, 0, 0.0624], ["O", "4i", 0.3137, 0, 0.408], ["O", "8j", 0.0251, 0.2529, 0.8095]], "relaxed_in": "r²SCAN", "starting_structure": "a calculated one from the Alexandria database"}, "values": {"mean_charges_e": {"Al": 2.63, "Ac": 2.44, "P": 3.9, "O": -1.61}, "mean_basin_volumes_Å3": {"Al": 3.1, "Ac": 21.9, "P": 2.7, "O": 14.8}}, "ground_state": {"method": "r²SCAN", "program": "our DFT code", "energy_above_hull_meV_per_atom": 13, "magnetic_order": "none"}, "run_times": {"this_property": ["Our DFT code, r²SCAN single point with Bader charges (12 atoms, 288 k-points): 53 s on 4 vCPUs (Intel Xeon)."]}}